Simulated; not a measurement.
{"series": "A metal's adatom takes a ligand from the terrace and desorbs (the metal and its face: Al on NiAl(110); the atoms of that element that it already has: 1; its other ligands, which are O atoms: 0; the atoms of that element on the cell's terrace: 1)", "what_changes": "the element that it takes", "about": "These values are gathered from the members' own records, and the series may have further members that aren't given here. A pair of members is compared in the methods that have both. The methods disagree on it if two put it in opposite orders, each by more than any stated margin, and it's otherwise too close to tell if one is within that margin. Signs are counted likewise. A percentage is null where the mean size is within the margin. Agreement between methods doesn't show that they're right.", "quantities": [{"quantity": "the barrier to the ligand's uptake, from the lowest earlier minimum, in eV", "methods_and_checks": ["Plane-wave PAW DFT on slabs in the DFT code, with no zero-point terms. A learned potential proposed the structures, r²SCAN+rVV10 converged them, and any other method is a single point on those. This sort of step hasn't been checked against measurements. In a related check of 14 measured bonds of H, O, Cl and I atoms to metals, r²SCAN+rVV10 overbound by a mean 12% (28% in the four with a halogen), where RPBE erred by 5%. RPBE has no dispersion term, so can put a state that dispersion binds, as it does a large adsorbed molecule, far too high. The methods' agreement is therefore also counted without it. Each member's path starts from just one arrangement. So a difference of several tenths of an eV, or as much as a barrier itself, may only reflect the side from which the ligand comes, or a missed path."], "members": [{"member": "Cl", "note": "Its own record lists a doubt. The barrier counts from before a move of 2.9 Å to the path's start, whose own saddle wasn't located. ", "r²SCAN+rVV10": 0.13, "rev-vdW-DF2": 0.06, "RPBE": 0.02}, {"member": "Br", "note": "Its own record lists a doubt. The barrier counts from before a move of 2.8 Å to the path's start, whose own saddle wasn't located. ", "r²SCAN+rVV10": 0.18, "rev-vdW-DF2": 0.1, "RPBE": 0.06}], "agreement": {"margin": 0.03, "all methods but RPBE": {"on_each_member's_sign": {"agree": 2, "disagree": 0}, "on_each_pair's_order": {"agree": 1, "disagree": 0}}, "all methods": {"on_each_member's_sign": {"agree": 1, "disagree": 0, "too_close_to_tell": 1}, "on_each_pair's_order": {"agree": 1, "disagree": 0}}, "rev-vdW-DF2 against r²SCAN+rVV10": {"on_each_member's_sign": {"agree": 2, "disagree": 0}, "on_each_pair's_order": {"agree": 1, "disagree": 0}, "mean_difference": -0.075, "mean_absolute_difference_as_percent_of_the_mean_size": 48.4, "mean_absolute_difference_in_changes_between_members_as_percent_of_their_mean_size": 20.0}, "RPBE against r²SCAN+rVV10": {"on_each_member's_sign": {"agree": 1, "disagree": 0, "too_close_to_tell": 1}, "on_each_pair's_order": {"agree": 1, "disagree": 0}, "mean_difference": -0.115, "mean_absolute_difference_as_percent_of_the_mean_size": 74.2, "mean_absolute_difference_in_changes_between_members_as_percent_of_their_mean_size": 20.0}}}, {"quantity": "the reaction energy of the ligand's uptake, to the lowest adsorbed product found, in eV", "methods_and_checks": ["Plane-wave PAW DFT on slabs in the DFT code, with no zero-point terms. A learned potential proposed the structures, r²SCAN+rVV10 converged them, and any other method is a single point on those. This sort of step hasn't been checked against measurements. In a related check of 14 measured bonds of H, O, Cl and I atoms to metals, r²SCAN+rVV10 overbound by a mean 12% (28% in the four with a halogen), where RPBE erred by 5%. RPBE has no dispersion term, so can put a state that dispersion binds, as it does a large adsorbed molecule, far too high. The methods' agreement is therefore also counted without it."], "members": [{"member": "Cl", "note": "Its own record lists a doubt.", "r²SCAN+rVV10": -0.33, "rev-vdW-DF2": -0.43, "RPBE": -0.55}, {"member": "Br", "note": "Its own record lists a doubt.", "r²SCAN+rVV10": -0.11, "rev-vdW-DF2": -0.22, "RPBE": -0.32}], "agreement": {"margin": 0.03, "all methods but RPBE": {"on_each_member's_sign": {"agree": 2, "disagree": 0}, "on_each_pair's_order": {"agree": 1, "disagree": 0}}, "all methods": {"on_each_member's_sign": {"agree": 2, "disagree": 0}, "on_each_pair's_order": {"agree": 1, "disagree": 0}}, "rev-vdW-DF2 against r²SCAN+rVV10": {"on_each_member's_sign": {"agree": 2, "disagree": 0}, "on_each_pair's_order": {"agree": 1, "disagree": 0}, "mean_difference": -0.105, "mean_absolute_difference_as_percent_of_the_mean_size": 47.7, "mean_absolute_difference_in_changes_between_members_as_percent_of_their_mean_size": 4.5}, "RPBE against r²SCAN+rVV10": {"on_each_member's_sign": {"agree": 2, "disagree": 0}, "on_each_pair's_order": {"agree": 1, "disagree": 0}, "mean_difference": -0.215, "mean_absolute_difference_as_percent_of_the_mean_size": 97.7, "mean_absolute_difference_in_changes_between_members_as_percent_of_their_mean_size": 4.5}}}, {"quantity": "the desorption energy of the lowest adsorbed product found, in eV", "methods_and_checks": ["Plane-wave PAW DFT on slabs in the DFT code, with no zero-point terms. A learned potential proposed the structures, r²SCAN+rVV10 converged them, and any other method is a single point on those. This sort of step hasn't been checked against measurements. In a related check of 14 measured bonds of H, O, Cl and I atoms to metals, r²SCAN+rVV10 overbound by a mean 12% (28% in the four with a halogen), where RPBE erred by 5%. RPBE has no dispersion term, so can put a state that dispersion binds, as it does a large adsorbed molecule, far too high. The methods' agreement is therefore also counted without it."], "members": [{"member": "Cl", "note": "Its own record lists a doubt.", "r²SCAN+rVV10": 3.19, "rev-vdW-DF2": 2.93, "RPBE": 2.25}, {"member": "Br", "note": "Its own record lists a doubt.", "r²SCAN+rVV10": 3.22, "rev-vdW-DF2": 2.95, "RPBE": 2.22}], "agreement": {"margin": 0.03, "all methods but RPBE": {"on_each_member's_sign": {"agree": 2, "disagree": 0}, "on_each_pair's_order": {"agree": 0, "disagree": 0, "too_close_to_tell": 1}}, "all methods": {"on_each_member's_sign": {"agree": 2, "disagree": 0}, "on_each_pair's_order": {"agree": 0, "disagree": 0, "too_close_to_tell": 1}}, "rev-vdW-DF2 against r²SCAN+rVV10": {"on_each_member's_sign": {"agree": 2, "disagree": 0}, "on_each_pair's_order": {"agree": 0, "disagree": 0, "too_close_to_tell": 1}, "mean_difference": -0.265, "mean_absolute_difference_as_percent_of_the_mean_size": 8.3, "mean_absolute_difference_in_changes_between_members_as_percent_of_their_mean_size": 33.3}, "RPBE against r²SCAN+rVV10": {"on_each_member's_sign": {"agree": 2, "disagree": 0}, "on_each_pair's_order": {"agree": 0, "disagree": 0, "too_close_to_tell": 1}, "mean_difference": -0.97, "mean_absolute_difference_as_percent_of_the_mean_size": 30.3, "mean_absolute_difference_in_changes_between_members_as_percent_of_their_mean_size": 200.0}}}, {"quantity": "the reaction energy, to the product in the gas, in eV", "methods_and_checks": ["Plane-wave PAW DFT on slabs in the DFT code, with no zero-point terms. A learned potential proposed the structures, r²SCAN+rVV10 converged them, and any other method is a single point on those. This sort of step hasn't been checked against measurements. In a related check of 14 measured bonds of H, O, Cl and I atoms to metals, r²SCAN+rVV10 overbound by a mean 12% (28% in the four with a halogen), where RPBE erred by 5%. RPBE has no dispersion term, so can put a state that dispersion binds, as it does a large adsorbed molecule, far too high. The methods' agreement is therefore also counted without it."], "members": [{"member": "Cl", "note": "Its own record lists a doubt.", "r²SCAN+rVV10": 2.86, "rev-vdW-DF2": 2.5, "RPBE": 1.7}, {"member": "Br", "note": "Its own record lists a doubt.", "r²SCAN+rVV10": 3.11, "rev-vdW-DF2": 2.74, "RPBE": 1.9}], "agreement": {"margin": 0.03, "all methods but RPBE": {"on_each_member's_sign": {"agree": 2, "disagree": 0}, "on_each_pair's_order": {"agree": 1, "disagree": 0}}, "all methods": {"on_each_member's_sign": {"agree": 2, "disagree": 0}, "on_each_pair's_order": {"agree": 1, "disagree": 0}}, "rev-vdW-DF2 against r²SCAN+rVV10": {"on_each_member's_sign": {"agree": 2, "disagree": 0}, "on_each_pair's_order": {"agree": 1, "disagree": 0}, "mean_difference": -0.365, "mean_absolute_difference_as_percent_of_the_mean_size": 12.2, "mean_absolute_difference_in_changes_between_members_as_percent_of_their_mean_size": 4.0}, "RPBE against r²SCAN+rVV10": {"on_each_member's_sign": {"agree": 2, "disagree": 0}, "on_each_pair's_order": {"agree": 1, "disagree": 0}, "mean_difference": -1.19, "mean_absolute_difference_as_percent_of_the_mean_size": 39.7, "mean_absolute_difference_in_changes_between_members_as_percent_of_their_mean_size": 20.0}}}]}